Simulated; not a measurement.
{"material": "amorphous SiO₂/largely crystalline HfO₂ with an oxide layer of 75% Sr and 25% Pr", "family": "dipole layers between amorphous silica and largely crystalline hafnia", "design": {"dopant": "Sr", "codopant": "Pr", "share": 25}, "added_cations_1e14_per_cm2": {"Pr": 1.81, "Sr": 5.44}, "method": "Learned potentials made this structure. NEP89 quenched the two films, and PET-MAD relaxed them, and then, with every mass set to 25 u, melted the middle of the stack at 5000 K, held it at 3200 K for 4.5 ps, cooled it to 1400 K in 9 ps and then to 100 K, and relaxed it. r²SCAN in our DFT code at 500 eV (PAW, Γ point, dipole correction) then relaxed it for up to 12 steps, towards 0.12 eV/Å. Atoms tagged 0 stayed where the potentials put them, and those tagged 2 moved as one body. The undoped stacks' and crystalline oxides' values were calculated beforehand in our DFT code, with the same PAW files. A threshold shift is the vacuum step of a blank, which is the same stack with a layer of HfO₂, less this stack's. The learned potential is poor for open 4f shells, so it melted La in place of Pr, and only the DFT relaxation tells the two apart. There Pr is trivalent, with its 4f electrons held in the core, so their levels are left out of the gap.", "check_against_measurements": "This method missed its check: for six elements, differences between mean shifts were 0.32 V off, where 0.25 was allowed and predicting no change gives 0.44. That supports a large change's direction, and not its size. The other quantities are unchecked. No measured shift was compared for Pr. Measured with Sr alone, in other stacks: the most negative of five caps of unknown dose (Kirsch et al., Applied Physics Letters, 2008), whose shifts were 0.25 to 0.6 V in size (Sivasubramani et al., VLSI Symposium 2007).", "limits": "There is no silicon channel, gate metal or fixed charge, and the layer was put at the interface by hand. The potentials have no explicit long-range electrostatics. PET-MAD's energies favour large dipoles more than r²SCAN's do, so it probably exaggerates differences between layers. The slab's free faces can set its gap. The melt's height is fixed by an assumed volume for each oxide, which the added thickness mostly repeats.", "note": "This is one small glass. Its step scatters from glass to glass by 0.6 to 1.2 V, depending on the layer, so only the mean of many is a prediction. A state's shares are as our DFT code divides it among the atoms, and another division would give other shares.", "caution": "Some of these results are doubtful; see the notes after them.", "zero_of_the_shifts": "The blank only adds HfO₂ to HfO₂, which should shift nothing, yet its vacuum step lies 0.26 ± 0.05 V from that of the stack with no layer, for an unknown cause. So the zero of these shifts is unsure by about that much, and those from the blank were mostly more negative than the measured ones.", "threshold_shift_of_all_cells_V": {"mean": -0.888, "standard_error": 0.077, "cells": 127, "mean_from_the_stack_with_no_layer": -0.621}, "r2SCAN": {"vacuum_step_hafnia_less_silica_eV": -0.989, "slab_gap_eV": 4.219, "highest_filled_state_shares": {"O": 0.95, "Si": 0.03, "Hf": 0.01, "Pr": 0.01, "Sr": 0.01}, "lowest_empty_state_shares": {"O": 0.56, "Si": 0.04, "Hf": 0.13, "Pr": 0.05, "Sr": 0.21}, "threshold_shift_V": -0.691, "largest_force_left_eV_per_angstrom": 0.115, "dopants": {"Pr": {"effective_coordination_number": 5.55, "oxygen_bond_angstrom": 2.417, "share_of_its_oxygens_on_Si": 0.75, "share_of_its_oxygens_on_Hf": 0.25}, "Sr": {"effective_coordination_number": 5.31, "oxygen_bond_angstrom": 2.54, "share_of_its_oxygens_on_Si": 0.72, "share_of_its_oxygens_on_Hf": 0.38}}, "Si_O_Si_bridges": 40, "oxygens_on_one_Si": 16, "O_O_bonds": 0}, "structure_from_the_learned_potentials": {"cell_angstrom": [10.5, 10.5, 29.0], "elements": "O O Si O O Si O Si Si O O O Si O O O O O O O O O O Si O O O O O Si Si O Si Si O O O O Si O O O O Si Si O Si Si Si O O Si Si O Si O O O Si O O O Si O Si O O Si O O O Si O O Hf O O O Hf O Hf O O O O O O Hf O O Hf O O O O O Hf O Hf O Hf O Hf O Hf Hf O Hf Hf Hf O Hf O O Hf O O Hf O Hf O Hf O O O O O O O O Hf Hf O Hf O O O O Hf O Hf O O O O Pr O O O Sr O O Sr Sr O Pr Sr Sr O Sr O", "tags": "10111001000001111011110001100110010111100010001010000010110100100001101012122121121112211211112112221122221222212121212211221221111211122221121211111111111111111", "positions_angstrom": [[6.83, 6.992, 11.17], [4.267, 9.809, 8.677], [6.444, 1.41, 14.185], [8.119, 5.174, 13.996], [5.15, 1.689, 13.178], [1.011, 0.326, 6.63], [6.202, 9.382, 6.757], [8.11, 0.316, 11.901], [4.406, 6.244, 7.099], [1.91, 1.123, 5.529], [3.037, 5.492, 7.49], [6.726, 3.792, 5.069], [10.164, 8.204, 6.517], [1.101, 6.435, 9.835], [10.025, 3.268, 13.878], [7.39, 0.274, 13.38], [9.024, 3.702, 11.111], [7.624, 4.59, 7.487], [2.631, 8.527, 10.052], [9.553, 7.848, 16.408], [7.351, 2.772, 14.355], [2.324, 0.555, 10.381], [8.337, 10.475, 7.748], [10.288, 6.881, 9.059], [7.386, 8.302, 8.796], [2.19, 3.92, 9.316], [7.876, 9.432, 11.101], [5.408, 3.419, 7.351], [9.9, 5.67, 8.053], [2.17, 7.171, 10.826], [4.77, 7.853, 15.069], [10.489, 1.35, 7.336], [3.357, 1.663, 6.055], [2.707, 4.425, 10.802], [8.288, 2.269, 6.416], [1.43, 4.308, 11.758], [3.862, 3.4, 11.438], [4.66, 4.407, 16.449], [7.732, 7.986, 10.36], [9.252, 4.658, 5.565], [2.946, 2.609, 7.336], [0.332, 9.541, 5.904], [6.362, 8.011, 15.336], [2.288, 4.052, 7.665], [7.985, 3.82, 6.097], [8.599, 2.178, 9.051], [7.912, 2.874, 10.336], [4.647, 9.438, 7.136], [2.729, 9.994, 9.255], [0.233, 6.815, 5.882], [1.908, 10.267, 7.854], [6.268, 4.406, 8.34], [8.918, 1.454, 7.654], [4.84, 5.424, 5.733], [3.828, 2.625, 12.933], [10.433, 8.205, 8.132], [3.331, 5.957, 10.861], [6.621, 3.815, 9.822], [7.622, 9.087, 7.411], [9.23, 7.209, 10.255], [4.16, 0.255, 6.283], [5.475, 5.844, 8.307], [8.667, 3.756, 14.603], [4.175, 7.852, 6.889], [10.364, 5.351, 6.521], [8.543, 8.26, 6.358], [1.026, 4.237, 6.664], [3.817, 4.894, 15.166], [4.121, 3.875, 13.918], [4.233, 2.712, 5.139], [6.199, 0.715, 15.582], [5.255, 3.833, 5.754], [4.66, 6.21, 14.551], [6.695, 0.804, 23.87], [6.819, 2.554, 19.854], [6.698, 4.303, 23.88], [1.444, 0.802, 23.871], [5.602, 9.596, 18.312], [2.739, 9.544, 23.502], [0.364, 0.8, 20.193], [6.965, 6.098, 19.786], [9.465, 2.551, 22.111], [8.342, 9.527, 18.136], [3.091, 6.059, 18.252], [0.296, 4.344, 20.178], [9.136, 7.803, 23.923], [6.743, 6.05, 21.919], [4.294, 4.31, 18.467], [8.08, 1.026, 19.533], [6.74, 9.553, 21.913], [1.733, 6.043, 19.802], [9.033, 4.01, 16.26], [2.876, 7.81, 20.017], [2.999, 2.453, 18.105], [6.744, 2.56, 21.917], [2.24, 4.987, 15.409], [9.639, 4.432, 18.318], [1.492, 6.048, 21.919], [2.742, 2.547, 23.504], [6.696, 7.804, 23.872], [6.982, 9.576, 19.74], [0.185, 2.606, 18.219], [7.991, 9.55, 23.497], [4.212, 9.546, 22.111], [0.078, 0.801, 22.397], [7.992, 2.549, 23.501], [5.605, 7.804, 20.239], [7.992, 6.05, 23.504], [2.74, 6.045, 23.506], [0.077, 7.8, 22.398], [3.885, 7.797, 23.929], [4.267, 0.811, 18.658], [3.89, 4.296, 23.931], [2.839, 4.241, 19.968], [5.326, 7.798, 22.401], [0.348, 7.746, 20.223], [4.214, 6.048, 22.118], [9.734, 0.629, 18.325], [1.443, 7.797, 23.874], [0.081, 4.301, 22.401], [3.114, 9.646, 18.274], [1.753, 9.544, 19.823], [9.136, 0.798, 23.922], [9.463, 9.552, 22.105], [8.1, 4.064, 19.557], [3.884, 0.792, 23.924], [1.494, 2.557, 21.918], [5.588, 4.359, 20.239], [0.43, 9.465, 18.292], [5.589, 0.772, 20.292], [4.295, 7.848, 18.513], [5.331, 4.3, 22.405], [2.89, 0.86, 20.12], [1.666, 2.556, 19.747], [0.418, 6.044, 18.172], [4.216, 2.55, 22.117], [1.49, 9.548, 21.915], [9.14, 4.298, 23.925], [5.326, 0.798, 22.399], [8.093, 7.84, 19.97], [9.543, 7.811, 18.423], [1.447, 4.3, 23.879], [5.537, 2.526, 18.352], [9.464, 6.05, 22.115], [3.96, 7.802, 16.481], [8.03, 9.655, 15.704], [5.647, 6.111, 18.291], [8.348, 6.086, 18.214], [4.039, 8.757, 14.01], [7.028, 5.844, 16.162], [9.673, 0.815, 16.387], [1.531, 7.527, 12.232], [1.541, 7.123, 16.217], [0.958, 2.628, 15.706], [7.361, 1.6, 11.184], [0.577, 2.164, 11.507], [5.908, 5.327, 12.399], [9.989, 5.653, 12.314], [9.687, 0.532, 12.093], [2.667, 9.786, 12.555], [2.456, 1.811, 13.169]]}, "structure_after_r2SCAN": {"cell_angstrom": [10.5, 10.5, 29.0], "elements": "O O Si O O Si O Si Si O O O Si O O O O O O O O O O Si O O O O O Si Si O Si Si O O O O Si O O O O Si Si O Si Si Si O O Si Si O Si O O O Si O O O Si O Si O O Si O O O Si O O Hf O O O Hf O Hf O O O O O O Hf O O Hf O O O O O Hf O Hf O Hf O Hf O Hf Hf O Hf Hf Hf O Hf O O Hf O O Hf O Hf O Hf O O O O O O O O Hf Hf O Hf O O O O Hf O Hf O O O O Pr O O O Sr O O Sr Sr O Pr Sr Sr O Sr O", "tags": "10111001000001111011110001100110010111100010001010000010110100100001101012122121121112211211112112221122221222212121212211221221111211122221121211111111111111111", "positions_angstrom": [[6.822, 7.017, 11.139], [4.267, 9.809, 8.677], [6.266, 1.418, 14.01], [7.921, 5.176, 13.722], [4.988, 1.658, 12.988], [1.011, 0.326, 6.63], [6.202, 9.382, 6.757], [8.094, 0.341, 11.84], [4.406, 6.244, 7.099], [1.91, 1.123, 5.529], [3.037, 5.492, 7.49], [6.726, 3.792, 5.069], [10.164, 8.204, 6.517], [1.114, 6.459, 9.814], [9.856, 3.315, 13.668], [7.262, 0.28, 13.255], [9.036, 3.738, 11.018], [7.624, 4.59, 7.487], [2.59, 8.572, 10.088], [9.404, 7.955, 16.034], [7.15, 2.795, 14.099], [2.262, 0.605, 10.336], [8.337, 10.475, 7.748], [10.288, 6.881, 9.059], [7.386, 8.302, 8.796], [2.081, 3.937, 9.285], [7.9, 9.452, 11.052], [5.408, 3.419, 7.351], [9.9, 5.67, 8.053], [2.158, 7.187, 10.835], [4.602, 7.926, 14.716], [10.489, 1.35, 7.336], [3.357, 1.663, 6.055], [2.632, 4.458, 10.746], [8.288, 2.269, 6.416], [1.383, 4.376, 11.729], [3.757, 3.356, 11.256], [4.4, 4.535, 16.131], [7.74, 7.997, 10.346], [9.252, 4.658, 5.565], [2.946, 2.609, 7.336], [0.332, 9.541, 5.904], [6.181, 7.989, 15.073], [2.288, 4.052, 7.665], [7.985, 3.82, 6.097], [8.599, 2.178, 9.051], [7.9, 2.899, 10.308], [4.647, 9.438, 7.136], [2.727, 10.018, 9.256], [0.233, 6.815, 5.882], [1.908, 10.267, 7.854], [6.268, 4.406, 8.34], [8.918, 1.454, 7.654], [4.84, 5.424, 5.733], [3.698, 2.616, 12.756], [10.433, 8.205, 8.132], [3.315, 5.965, 10.827], [6.6, 3.831, 9.823], [7.622, 9.087, 7.411], [9.231, 7.21, 10.248], [4.16, 0.255, 6.283], [5.475, 5.844, 8.307], [8.462, 3.767, 14.352], [4.175, 7.852, 6.889], [10.364, 5.351, 6.521], [8.543, 8.26, 6.358], [1.026, 4.237, 6.664], [3.58, 4.983, 14.827], [4.002, 3.904, 13.678], [4.233, 2.712, 5.139], [6.002, 0.753, 15.41], [5.255, 3.833, 5.754], [4.413, 6.29, 14.204], [6.389, 0.936, 23.475], [6.512, 2.673, 19.469], [6.392, 4.436, 23.485], [1.138, 0.934, 23.476], [5.31, 9.711, 17.936], [2.433, 9.676, 23.107], [0.069, 0.929, 19.809], [6.677, 6.227, 19.404], [9.159, 2.684, 21.716], [8.063, 9.619, 17.758], [2.796, 6.189, 17.865], [-0.01, 4.476, 19.801], [8.831, 7.936, 23.528], [6.437, 6.182, 21.524], [3.994, 4.437, 18.127], [7.768, 1.148, 19.126], [6.434, 9.686, 21.518], [1.443, 6.175, 19.418], [8.755, 4.06, 15.988], [2.584, 7.946, 19.622], [2.68, 2.587, 17.694], [6.438, 2.692, 21.522], [1.998, 5.058, 15.02], [9.353, 4.549, 17.978], [1.186, 6.18, 21.524], [2.436, 2.68, 23.109], [6.39, 7.937, 23.477], [6.683, 9.696, 19.354], [-0.11, 2.718, 17.865], [7.685, 9.682, 23.102], [3.906, 9.678, 21.716], [-0.228, 0.934, 22.002], [7.686, 2.682, 23.106], [5.31, 7.938, 19.846], [7.686, 6.183, 23.109], [2.435, 6.178, 23.111], [-0.229, 7.933, 22.003], [3.579, 7.93, 23.534], [3.984, 0.935, 18.248], [3.584, 4.428, 23.536], [2.532, 4.366, 19.594], [5.02, 7.93, 22.006], [0.051, 7.862, 19.829], [3.908, 6.18, 21.723], [9.442, 0.747, 17.949], [1.138, 7.93, 23.479], [-0.225, 4.433, 22.006], [2.817, 9.78, 17.864], [1.477, 9.685, 19.433], [8.83, 0.93, 23.527], [9.157, 9.684, 21.71], [7.779, 4.191, 19.174], [3.578, 0.925, 23.529], [1.188, 2.69, 21.522], [5.279, 4.483, 19.857], [0.144, 9.595, 17.93], [5.285, 0.9, 19.893], [4.012, 7.98, 18.126], [5.025, 4.432, 22.01], [2.606, 0.996, 19.713], [1.371, 2.674, 19.366], [0.142, 6.15, 17.793], [3.911, 2.682, 21.722], [1.184, 9.681, 21.52], [8.834, 4.431, 23.53], [5.02, 0.93, 22.004], [7.802, 7.964, 19.596], [9.284, 7.918, 18.067], [1.141, 4.433, 23.484], [5.231, 2.659, 17.97], [9.158, 6.183, 21.72], [3.704, 7.936, 16.078], [7.837, 9.636, 15.391], [5.354, 6.235, 17.927], [8.07, 6.215, 17.836], [4.045, 8.88, 13.602], [6.706, 5.792, 15.842], [9.45, 0.884, 16.019], [1.476, 7.502, 12.234], [1.308, 7.19, 15.851], [0.823, 2.674, 15.458], [7.344, 1.628, 11.139], [0.498, 2.252, 11.394], [5.77, 5.336, 12.194], [9.921, 5.688, 12.298], [9.662, 0.561, 12.083], [2.366, 9.845, 12.488], [2.294, 1.87, 13.055]]}, "notes_on_the_results": {"known_limit": "Where our DFT code holds a lanthanide's 4f shell in the core, it uses pslibrary's PAW files with an added f projector. That projector was set by agreement with VASP, so a repeat in VASP isn't wholly independent. "}, "run_times": ["melt and quench of 2 cells with the learned potential PET-MAD, 64 runs (161 atoms): 2,069 to 5,123 s each on 4 vCPUs (AMD EPYC, Intel Xeon).", "r²SCAN relaxation in our DFT code, 127 runs (161 atoms): 134 to 1,292 s each on 16 vCPUs (AMD EPYC, Intel Xeon).", "HSE06 single point in our DFT code, 4 runs (161 atoms): 418 to 782 s each on 16 vCPUs (AMD EPYC, Intel Xeon)."]}